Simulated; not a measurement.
{"formula": "Sb2TeS2", "space_group": "R3m", "property": "Seebeck coefficient against doping and temperature", "of": {"carriers": "electrons"}, "method": {"name": "Boltzmann equation at a constant relaxation time, on HSE06's bands with spin–orbit coupling, as our own script fitted them to its levels and r²SCAN's", "program": "The DFT code and BoltzTraP2 26.3.1", "known_error": "In our tests on 16 doped crystals with gaps under 1 eV in r²SCAN, it missed 66 measured coefficients by 20 μV/K in the median, and nine in ten by under 70. Our checks add no k-points between the lines that a note describes, so a value can occasionally be off by several times what they show, above all where many bands cross near an edge, as in a supercell."}, "notes": ["Each mass is that of one parabolic band with as many electrons and the same conductivity or Seebeck coefficient. Those are of the electrons alone, and count the undoped crystal's own among them.", "The values without an axis are for grains of all orientations side by side.", "While one sign of carrier conducts, the coefficient depends on how the relaxation time changes with energy, and not on its length. The second set of values has scattering in proportion to the density of states, which in doped crystals missed measurements by more, nearly always falling short, and sometimes had the wrong sign.", "Doping only moves the Fermi level in the static crystal's bands, which is crude at 10²¹ per cm³. Phonon drag and polarons are left out, and whether the crystal can be so doped or so heated isn't calculated.", "The remaining notes are on the crystal's structure and ground state.", "Without spin–orbit coupling, a narrow gap in r²SCAN+rVV10 of a compound of Sb, Te, Hg or Tl can be too wide as well as too narrow.", "With spin–orbit coupling a gap in r²SCAN+rVV10 is usually too narrow, so it needn't be nearer the real one than the gap without."], "caution": "Some of these results are doubtful; see the notes after them.", "values": {"net_doping_per_cm3": [1e+18, 1e+19, 1e+20, 1e+21], "seebeck_coefficient_microvolt_per_K": {"300 K": [-397, -202, -67, null], "600 K": [-477, -289, -123, null], "900 K": [-125, -333, -176, null]}, "seebeck_coefficient_with_scattering_by_density_of_states_microvolt_per_K": {"300 K": [-373, -176, -28, null], "600 K": [-437, -242, -75, null], "900 K": [-367, -287, -113, null]}, "seebeck_coefficient_by_axis_microvolt_per_K": {"a": {"300 K": [-399, -205, -72, null], "600 K": [-484, -295, -129, null], "900 K": [-184, -342, -179, null]}, "c": {"300 K": [-386, -190, -34, null], "600 K": [-437, -253, -72, null], "900 K": [147, -271, -147, null]}}, "conductivity_over_relaxation_time_1e18_per_ohm_m_s": {"300 K": [0.071, 0.69, 5.9, null], "600 K": [0.064, 0.63, 5.6, null], "900 K": [0.16, 0.6, 5.4, null]}, "conductivity_over_relaxation_time_by_axis_1e18_per_ohm_m_s": {"a": {"300 K": [0.087, 0.86, 7.7, null], "600 K": [0.082, 0.8, 7.5, null], "900 K": [0.2, 0.78, 7.3, null]}, "c": {"300 K": [0.037, 0.36, 2.2, null], "600 K": [0.029, 0.27, 1.8, null], "900 K": [0.084, 0.22, 1.6, null]}}, "undoped_seebeck_coefficient_microvolt_per_K": {"600 K": null, "900 K": 56}, "undoped_seebeck_coefficient_with_scattering_by_density_of_states_microvolt_per_K": {"600 K": -461, "900 K": -337}, "undoped_seebeck_coefficient_by_axis_microvolt_per_K": {"a": {"600 K": null, "900 K": null}, "c": {"600 K": 361, "900 K": 321}}, "undoped_conductivity_over_relaxation_time_1e18_per_ohm_m_s": {"600 K": 0.0082, "900 K": 0.15}, "undoped_conductivity_over_relaxation_time_by_axis_1e18_per_ohm_m_s": {"a": {"600 K": 0.0094, "900 K": 0.17}, "c": {"600 K": 0.0056, "900 K": 0.091}}, "undoped_carriers_of_each_sign_per_cm3": {"600 K": 6.6e+16, "900 K": 1.3e+18}, "fermi_level_above_the_conduction_band_bottom_eV": {"300 K": [-0.06, 0.0, 0.14, null], "600 K": [-0.18, -0.05, 0.12, null], "900 K": [-0.26, -0.13, 0.09, null]}, "conductivity_mass_in_electron_masses": {"300 K": [0.4, 0.41, 0.48, null], "600 K": [0.44, 0.45, 0.5, null], "900 K": [0.48, 0.49, 0.52, null]}, "seebeck_mass_in_electron_masses": {"300 K": [0.47, 0.45, 0.5, null], "600 K": [0.47, 0.47, 0.5, null], "900 K": [0.51, 0.51, 0.56, null]}, "highest_power_factor_over_relaxation_time_1e10_W_per_m_K2_s": {"300 K": 5.6, "600 K": 25, "900 K": 52}, "doping_at_that_power_factor_per_cm3": {"300 K": 8e+20, "600 K": 9e+20, "900 K": 1e+21}, "seebeck_coefficient_at_that_power_factor_microvolt_per_K": {"300 K": -39, "600 K": -78, "900 K": -106}, "with_a_coefficient_of_at_least_100_microvolt_per_K": {"highest_power_factor_over_relaxation_time_1e10_W_per_m_K2_s": {"300 K": 3.0, "600 K": 8.6}, "doping_at_that_power_factor_per_cm3": {"300 K": 2e+19, "600 K": 1e+20}, "seebeck_coefficient_at_that_power_factor_microvolt_per_K": {"300 K": -160, "600 K": -121}}, "gap_of_these_bands_eV": 0.7}, "structure": {"cell": {"a": 4.026, "c": 28.719}, "sites": [["Sb", "3a", 0, 0, 0], ["Sb", "3a", 0, 0, 0.2121], ["Te", "3a", 0, 0, 0.3958], ["S", "3a", 0, 0, 0.6048], ["S", "3a", 0, 0, 0.8312]], "relaxed_in": "r²SCAN+rVV10", "starting_structure": "a calculated one from the Alexandria database"}, "ground_state": {"method": "r²SCAN+rVV10", "program": "dft", "energy_above_hull_meV_per_atom": 44, "magnetic_order": "none"}, "notes_on_the_results": {"notes": ["The bands are r²SCAN's, corrected by a fit to HSE06's own levels at 56 k-points. Near the edges the fit misses a point that is left out of it by about 2 meV, on average.", "The bands have a gap of 0.70 eV.", "Within 0.3 eV of their bottom, the conduction bands have minima at a point near k = (0, 0.04, 0.02) (one valley, in one spin–orbit branch). Here k is in the reciprocal axes of the conventional cell. Valleys with a barrier of under 15 meV between them count as one. Where the coupling parts the spins, a valley that is named for a point may lie beside it. Where two bands cross, the interpolation can make the crossing look like a valley.", "The sums count the calculated bands' states within 1.2 eV of the band edges, with BoltzTraP2's limit on the Fermi function's argument (fd._FD_XMAX) set to 60. For the second set, our script finds the mean squared velocity at each energy in bins of 0.005 meV, on up to eight randomly shifted k-meshes.", "BoltzTraP2 interpolated the bands from 2,121 k-points that symmetry leaves distinct, and misses further points near the edges by about 1 meV. The crystal's lattice planes lie up to 9.6 Å apart, so each k-point near a band edge was put on a line of 16 across the zone, at right angles to those planes. As a check, the sums were repeated with lines of half as many, and with a Fourier series that is smoother from one line to the next, each time with other random shifts. That changes the given tables of Seebeck coefficients and conductivities by 5% or less, with a coefficient's size taken as at least 86 μV/K and at most 500. Any that it changes by over 5%, or doesn't give, is null, as is an axis's coefficient wherever its conductivity is. So is any mass or power factor that rests on one, or itself changes by over 10%, or whose best doping isn't settled.", "The undoped crystal's own electrons and holes change the coefficient by 10 μV/K or more up to 10¹⁹ per cm³ at 900 K, and the second set's often at heavier doping and lower temperature too. Those values hang on the gap, and on giving electrons and holes the same relaxation time.", "The undoped values hang on the gap, and the coefficient above all on the assumption that electrons and holes have the same relaxation time. At 900 K the two sets disagree even in its sign, so the bands alone don't settle it. At 600 K they hold only for a perfect crystal, since a real one's defects can outnumber so few carriers. At 300 K so few carriers cross the gap that they aren't given.", "A Seebeck coefficient is also null where the Fermi level would lie over 0.5 eV beyond the gap, which wasn't calculated.", "The highest power factor is sought among the dopings of 10¹⁷ to 10²¹ per cm³ that give the coefficient the carriers' own sign, and leave the Fermi level within 0.5 eV of the gap. At 300, 600 and 900 K it is still rising at one of those limits. At 300 and 600 K its coefficient is under 100 μV/K in size, so the carriers' own conduction of heat would leave a poor thermoelectric."]}, "run_times": {"this_property": ["r²SCAN single point, 2 runs (5 atoms): 8 s (100 k-points) and 9 s (392 k-points) on 4 vCPUs (Intel Xeon).", "r²SCAN single point with band energies, 6 runs (5 atoms, 200 k-points): from 7 s (bands at 60 k-points) to 16 s (bands at 104 k-points) on 4 vCPUs, summing to 70 s.", "r²SCAN+SOC single point with band energies, 13 runs (5 atoms, 147 k-points): from 11 s (bands at 48 k-points) to 54 s (bands at 187 k-points) on 16 vCPUs, summing to 8.4 min.", "r²SCAN+SOC single point with band energies, 3 runs (5 atoms, 147 k-points): from 15 s (bands at 8 k-points) to 17 s (bands at 10 k-points) on 4 vCPUs (AMD EPYC), summing to 48 s.", "Gaussian-process model of a hybrid's correction to the bands, 3 runs: 2 s each on 4 vCPUs (Intel Xeon), summing to 6 s.", "HSE06+SOC single point with band energies, 2 runs (5 atoms, 50 k-points, light settings): 87 s (bands at 26 k-points) and 96 s (bands at 20 k-points) on 16 vCPUs (AMD EPYC).", "BoltzTraP2, band interpolation and Boltzmann transport (5 atoms, 12 bands, 2,121 irreducible k-points): 1.9 min on 16 vCPUs (AMD EPYC).", "BoltzTraP2, band interpolation and Boltzmann transport, 2 runs (5 atoms, 12 bands): 87 s (2,121 irreducible k-points) and 93 s (1,077 irreducible k-points) on 4 vCPUs (AMD EPYC).", "BoltzTraP2, band interpolation and search for valleys (5 atoms, 12 bands, 448 irreducible k-points): 34 s on 4 vCPUs (AMD EPYC).", "Together these used 4.0 vCPU-hours."]}}